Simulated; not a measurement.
{"step": "SiCl3N(CH3)2* → SiCl2N(CH3)2* + Cl*", "face": "NiSi(111)", "about": "Part of a network of reactions for the thermal atomic layer deposition of NiSi on itself. The slab was cut from the crystal at rev-vdW-DF2's lattice (a = 5.156, b = 3.364, c = 5.600 Å), and is 8.2 Å thick, with its lowest 57% of atoms held and Ni and Si outermost. In rev-vdW-DF2 it had the lowest surface energy, by only 1 to 3%, of 39 endings of 9 low-index faces that aren't polar, each in its smallest cell, at chemical potentials midway between those of the film's equilibria with its two neighbouring solids. In rev-vdW-DF2's tests of this slab with Cl, CO and an adatom, a finer k-mesh than the energies' moved an energy of adsorption by up to 0.01 eV (0.8%), a wider cell (where the site was the same) by 0.009 eV (0.7%), and more held layers by 0.03 eV (2.3%), where the percentages are of those energies' mean size.", "method": "Plane-wave PAW DFT in our DFT code. rev-vdW-DF2 made the structures and vibrations, from starts that learned potentials proposed, and r²SCAN+rVV10, optB88-vdW and RPBE are single points on those structures. optB88-vdW is close kin to rev-vdW-DF2, so their agreement shows little, and RPBE has no dispersion, so it binds large fragments too weakly. A star marks what is adsorbed. Each fragment is alone in its cell on a clean face, where a film that grows is crowded and rough. Energies are electronic, with no zero-point energy unless they say so. The slab is Ni42Si48, with its lowest 51 atoms held, in a cell of 1.16 nm² by 27.5 Å, with a dipole correction. Its k-mesh is 2×2 shifted for structures and 3×3 shifted for energies, which are extrapolated from a Gaussian smearing of 0.2 eV. Each energy had a search for lower electronic states. rev-vdW-DF2's also tested for a magnet, and the other methods have spin only where it found one. Wavenumbers are with the slab held still, so by the reduced mass the stretch of a bond to one of its atoms is too low, by up to about half where that atom is much the lighter. Reactants and products are each at their lowest found, and apart, from runs that aren't among those timed here. For a metal complex that any cycle doses, a whole silane, H2, O2, O3 and N2O, that is only among the forms in which it lands from the gas. Free molecules and solids were relaxed in rev-vdW-DF2 too, in cells and meshes of their own, and each method has one cutoff for them and the slab. Atoms count as bonded within 1.22 times the sum of their covalent radii plus 0.1 Å, and hollows of different stacking aren't told apart.", "search": "The learned potential PET-MAD began 18 scans and 40 guesses with the bonds half made, and refined the lowest, which it also tried at 24 other places. Another learned potential climbed from 32 copies of the lowest tops. DFT tried 3 of the lowest paths, and a lower one may exist. Moves between sites and conformers are taken to be faster than the step. One calculator jumped between all these structures, which is the likely cause of any warning on its trajectory's energy.", "known_errors": ["Against 15 barriers of small molecules on Ru, Rh, Ir and NiAl, derived from measurements (three are those of functionals that match molecular beams, one of them RPBE), the mean absolute error was 0.41 eV (46% of the mean size) in rev-vdW-DF2, 0.50 (55%) in r²SCAN+rVV10, 0.35 (39%) in optB88-vdW and 0.16 (18%) in RPBE. On average rev-vdW-DF2 put the 7 from the gas 0.56 eV (77%) too low, the 5 splittings on the surface 0.29 eV (31%) too low and the 3 recombinations 0.28 eV (22%) too high. In rev-vdW-DF2, 29 differences between them of over 0.2 eV (0.87 on average) were 58% off, and 86% had the right sign. So rev-vdW-DF2 missed our pass mark (0.2 eV and 25%, with differences under 50% off and 85% right in sign). RPBE met it. Trends between faces are barely tested. No measured case had a halogen, a precursor or a large ligand, or was on Mo or a silicide.", "A random 162 steps were searched again on PET-MAD alone, about three times as hard and from another seed. In rev-vdW-DF2 its top was over 0.1 eV lower (about 14% of a typical barrier) in 24, and that much higher in 11. Only 10 of the lower ones were converged saddles that lead to the products, and those were at most 0.5 eV lower.", "As a test of the program alone, VASP made r²SCAN+rVV10 single points on the same structures for 1099 steps of smaller fragments without spin. Its barriers differed from our DFT code's by a mean 0.004 eV (0.6% of their mean size), and by at most 0.03."], "outcome": "The top is a saddle that was converged on DFT's forces, with a negative curvature along its mode. DFT relaxations from its two sides gave the structures before and after it. Those could stop at 0.05 eV/Å, so either may be a shelf and no true minimum. The saddle's mode hardly changes the reacting Si–Cl distance, so it's mainly another motion, such as a turn, a slide or an approach to the slab.", "top_above_the_reactants_eV": {"rev-vdW-DF2": 0.3, "r²SCAN+rVV10": 0.39, "optB88-vdW": 0.33, "RPBE": 0.46, "range": "0.16 eV, 43% of their mean size (0.09 eV without RPBE)"}, "top_above_the_free_molecule_eV": {"rev-vdW-DF2": -0.43, "r²SCAN+rVV10": -0.48, "optB88-vdW": -0.47, "RPBE": 1.06, "range": "1.54 eV, 252% of their mean size (0.05 eV without RPBE)", "signs": "differ, but only by RPBE's"}, "reaction_energy_eV": {"rev-vdW-DF2": -1.77, "r²SCAN+rVV10": -1.89, "optB88-vdW": -1.72, "RPBE": -1.66, "range": "0.23 eV, 13% of their mean size (0.17 eV without RPBE)", "signs": "agree"}, "rates": {"about": "By transition-state theory, at kT/h over the highest in free energy of the top and the two sides, with no tunnelling, diffusion or count of equivalent paths. Where two fragments meet, a constant is per site, and is to be multiplied by both coverages. The adsorbate's atoms vibrate harmonically on a rigid slab, with imaginary modes and those under 50 cm⁻¹ raised to that, which understates the entropy of what is loosely bound.", "°C": [200, 300, 400], "forward": {"rev-vdW-DF2_zero_point_change_to_the_top_eV": -0.02, "rev-vdW-DF2_prefactor_over_the_top_at_300_°C_per_s": "1.5e+12", "log10_rate_constant_per_s": {"rev-vdW-DF2": [9.3, 9.8, 10.2], "r²SCAN+rVV10": [8.3, 9.0, 9.5], "optB88-vdW": [8.9, 9.5, 9.9], "RPBE": [7.5, 8.4, 9.0], "range": [1.8, 1.4, 1.2], "range_without_RPBE": [1.0, 0.8, 0.7]}}, "backward": {"rev-vdW-DF2_zero_point_change_to_the_top_eV": -0.01, "rev-vdW-DF2_prefactor_over_the_top_at_300_°C_per_s": "3.2e+12", "log10_rate_constant_per_s": {"rev-vdW-DF2": [-9.4, -5.6, -2.9], "r²SCAN+rVV10": [-11.6, -7.4, -4.4], "optB88-vdW": [-9.2, -5.4, -2.7], "RPBE": [-10.0, -6.0, -3.3], "range": [2.4, 2.0, 1.7], "range_without_RPBE": [2.4, 2.0, 1.7]}}, "from_the_gas": {"about": "Of an ideal gas that is trapped at every collision, and then either leaves or takes this step, on 15 sites a nm².", "collisions_per_site_and_s_at_10_Pa": [6000.0, 5500.0, 5100.0], "log10_chance_per_collision": {"rev-vdW-DF2": [-2.3, -3.0, -3.4], "r²SCAN+rVV10": [-1.8, -2.5, -3.0], "optB88-vdW": [-1.9, -2.6, -3.0], "RPBE": [-18.2, -16.1, -14.5], "range": [16.4, 13.6, 11.5], "range_without_RPBE": [0.5, 0.5, 0.4]}}}, "in_rev-vdW-DF2": {"apart": {"SiCl3N(CH3)2*": "N to 1 Si", "SiCl2N(CH3)2*": "N to 1 Si; Si to 1 Ni and 1 Si", "Cl*": "Cl to 1 Si"}, "along_the_path": {"before": {"eV_against_the_top_on_the_structures_mesh": -0.3, "parting_Si10–Cl13_Å": 2.03, "bonded": "N to 1 Si"}, "top": {"eV_against_the_top_on_the_structures_mesh": 0.0, "parting_Si10–Cl13_Å": 2.1, "bonded": "N to 1 Si"}, "after": {"eV_against_the_top_on_the_structures_mesh": -1.42, "parting_Si10–Cl13_Å": 3.43, "bonded": "N to 1 Si; Si to 1 Ni and 1 Si; Cl to 1 Si"}}, "at_the_top": {"bonds_to_the_slab_Å": {"N5–Si(s)": [1.96]}, "own_bonds_Å": {"C1–N5": 1.5, "N5–C6": 1.5, "N5–Si10": 1.92, "Si10–Cl11": 2.08, "Si10–Cl12": 2.13, "Si10–Cl13": 2.1}, "bader_charge_e": -0.38, "bader_charges_e": {"C1": 0.25, "N5": -1.49, "C6": 0.24, "Si10": 2.52, "Cl11": -0.73, "Cl12": -0.72, "Cl13": -0.71}, "work_function_eV": {"clean": 4.92, "with_it": 4.78}, "largest_move_of_a_slab_atom_Å": 0.09, "wavenumbers_cm-1": "68i 25 39 65 86 92 118 140 201 217 225 248 271 279 299 305 394 423 518 534 542 834 968 1064 1083 1142 1191 1372 1399 1409 1426 1434 1446 2931 2934 3007 3020 3031 3057", "structure_Å": "C1 0.00 0.00 2.59; H2 -0.08 -0.03 3.68; H3 -0.63 0.81 2.19; H4 1.04 0.17 2.29; N5 -0.50 -1.29 2.02; C6 -1.92 -1.47 2.45; H7 -2.54 -0.70 1.97; H8 -1.99 -1.39 3.54; H9 -2.28 -2.47 2.14; Si10 0.50 -2.82 2.61; Cl11 2.55 -2.48 2.49; Cl12 0.28 -2.36 4.68; Cl13 -0.11 -4.81 2.86; Si(s) -0.27 -1.37 0.07"}}, "notes": ["SiCl3N(CH3)2* is taken as it lands from the gas, with no full bond from its Si to the slab. A form with one may be much lower, and may be the one in which it lands on another face.", "In RPBE the reactant lies above the free molecule at this structure, so that method's rates here mean little."], "run_times": ["a search for a fragment's poses with the learned potential PET-MAD (103 atoms): 838 s on 16 vCPUs (AMD EPYC).", "a search for a step's saddles with the learned potential PET-MAD (103 atoms): 1,128 s on 16 vCPUs (AMD EPYC).", "rev-vdW-DF2 search for a saddle and its ends in our DFT code, with the learned potential PET-MAD choosing the steps, 2 runs (103 atoms): 563 to 595 s each on 16 vCPUs (AMD EPYC).", "rev-vdW-DF2 relaxation of a slab in our DFT code (90 atoms): 40 s on 16 vCPUs (AMD EPYC).", "rev-vdW-DF2 single point on a slab in our DFT code, with a search for lower electronic states, 3 runs (90 to 103 atoms): 25 to 312 s each on 16 vCPUs (AMD EPYC).", "r²SCAN+rVV10 single point on a slab in our DFT code, with a search for lower electronic states, 2 runs (90 to 103 atoms): 168 to 171 s each on 16 vCPUs (AMD EPYC).", "optB88-vdW single point on a slab in our DFT code, with a search for lower electronic states, 2 runs (90 to 103 atoms): 38 to 60 s each on 16 vCPUs (AMD EPYC).", "RPBE single point on a slab in our DFT code, with a search for lower electronic states, 2 runs (90 to 103 atoms): 40 to 51 s each on 16 vCPUs (AMD EPYC).", "searches for saddles and their ends with a learned potential, and not DFT (103 atoms): 27 s on one shared H100.", "rev-vdW-DF2 force constants of an adsorbate by finite differences in our DFT code, 3 runs (103 atoms): 425 to 632 s each on 16 vCPUs (AMD EPYC)."]}